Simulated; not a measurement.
{"formula": "MnPS4", "space_group": "P-1", "property": "effective masses", "method": {"name": "r²SCAN+rVV10 without spin–orbit coupling or phonons, as the bare bands' conductivity masses, averaged over each edge's carriers at 300 K", "program": "The DFT code and BoltzTraP2 26.3.1", "known_error": "We have no test on magnets, whose masses depend strongly on the functional."}, "notes": ["A carrier's mass is the harmonic mean over directions.", "The distance to the next band is the least at one k-point, among the states within 0.1 eV of the edge.", "The moments are held in their order, which a real crystal may have lost at 300 K. Another order, even of nearly the same energy, can halve or double a heavy mass.", "The remaining notes are on the crystal's structure and ground state.", "Without a U, the gap in r²SCAN+rVV10 of a compound with moments on an open d shell can be several times too narrow.", "r²SCAN+rVV10 can choose the wrong magnetic order, or give one to a crystal that really has none."], "caution": "Some of these results are doubtful; see the notes after them.", "values": {"electron_mass_mₑ": 0.83, "electron_masses_by_direction_mₑ": {"at 20° from a": 0.45, "at 19° from [111]": 0.81, "at 23° from [01−1]": 5.2}, "electron_mass_within_layers_mₑ": 0.79, "electron_density_of_states_mass_mₑ": 1.3, "effective_density_of_conduction_states_at_300_K_per_cm3": 3.7e+19, "distance_to_the_next_conduction_band_of_its_spin_eV": 0.32, "hole_mass_mₑ": 2.9, "hole_masses_by_direction_mₑ": {"at 14° from the normal to the ab plane": 1.5, "at 21° from a": 3.8, "at 18° from b": 12}, "hole_mass_within_layers_mₑ": 2.2, "hole_density_of_states_mass_mₑ": 3.9, "effective_density_of_valence_states_at_300_K_per_cm3": 1.9e+20, "distance_to_the_next_valence_band_of_its_spin_eV": 0.01}, "structure": {"cell": {"a": 6.412, "b": 6.075, "c": 6.863, "alpha": 90.13, "beta": 109.63, "gamma": 91.06}, "sites": [["Mn", "2i", 0.2479, 0.0144, 0.2405], ["P", "2i", 0.208, 0.8374, 0.7992], ["S", "2i", 0.0897, 0.3182, 0.3389], ["S", "2i", 0.1088, 0.1499, 0.8381], ["S", "2i", 0.3721, 0.7208, 0.0877], ["S", "2i", 0.4008, 0.7969, 0.6147]], "relaxed_in": "r²SCAN+rVV10", "starting_structure": "a calculated one from the Open Quantum Materials Database"}, "ground_state": {"method": "r²SCAN+rVV10", "program": "dft", "energy_above_hull_meV_per_atom": 11, "magnetic_order": "antiferromagnetic"}, "notes_on_the_results": {"notes": ["The gap of these bands, 0.52 eV, is well under HSE06's, 1.12, but HSE06 can overstate the gaps of such compounds, so either may be the nearer.", "The real crystal may be a metal, without these band edges.", "The magnetic cell is twice as large as the crystal's primitive cell. That folds the bands, so the next band can be the same one, brought from another wavevector.", "The remaining notes are on the crystal's structure and ground state.", "The crystal's relaxation moved far from the starting structure."]}, "run_times": {"this_property": ["r²SCAN+rVV10 single point with band energies, 5 runs (24 atoms, 80 k-points, spin-polarised): from 44 s (bands at 62 k-points) to 94 s (bands at 320 k-points) on 16 vCPUs (AMD EPYC), summing to 5.6 min.", "BoltzTraP2, band interpolation and Boltzmann transport (24 atoms, 12 bands, 580 irreducible k-points): 8 s on 4 vCPUs (AMD EPYC).", "Together these used 91 vCPU-minutes."]}}